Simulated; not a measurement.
{"formula": "K6CoS4", "space_group": "P6_3mc", "property": "refractive index and optical absorption", "method": {"name": "r²SCAN+rVV10 by independent particles, moved to HSE06's gap, without excitons, local fields, phonons or spin–orbit coupling", "program": "dft", "known_error": "We have no test on magnets, and in our tests on 54 other crystals with direct gaps over 1.2 eV, it missed the refractive index measured below the gap by 3% on average."}, "notes": ["In a magnet one shift for all transitions is crude, and those within an ion's own shell, which colour many such crystals, are missing.", "HSE06 can open a false gap in a magnetic chalcogenide, pnictide or intermetallic compound of V, Cr, Fe, Co or Ni that is really a metal, or make a real gap far too wide: in one of our tests three times the measured one.", "The onsets share the error of HSE06's gap. In our tests on 44 magnetic insulators of 3d metals, HSE06 missed the measured gap, mostly an edge of absorption, by 0.7 eV on average, and was usually too wide.", "The remaining notes are on the crystal's structure and ground state.", "Without a U, the gap in r²SCAN+rVV10 of a compound with moments on an open d shell can be several times too narrow.", "r²SCAN+rVV10 can choose the wrong magnetic order, or give one to a crystal that really has none."], "structure": {"cell": {"a": 9.71, "c": 7.552}, "sites": [["K", "6c", 0.1467, 0.8533, 0], ["K", "6c", 0.472, 0.528, 0.3195], ["Co", "2b", "1/3", "2/3", 0.7046], ["S", "2b", "1/3", "2/3", 0.0177], ["S", "6c", 0.1992, 0.8008, 0.6071]], "relaxed_in": "r²SCAN+rVV10", "starting_structure": "a calculated one from the Materials Project"}, "values": {"refractive_index_at_long_wavelengths": 1.85, "electronic_permittivity": 3.43, "refractive_index_at_589_nm": 1.92, "refractive_index_at_589_nm_by_polarisation": {"across c": 1.93, "along c": 1.91}, "birefringence_at_long_wavelengths": 0.012, "birefringence_at_589_nm": 0.02, "abbe_number": 14, "onset_of_direct_absorption_at_1_per_μm_eV": 3.0, "onset_above_band_gap_eV": 0.09, "onset_of_direct_absorption_at_10_per_μm_eV": 3.33, "direct_absorption_at_589_nm_per_μm": 0, "efficiency_of_an_ideal_solar_cell_0.5_μm_thick_by_direct_absorption_percent": 4.6}, "ground_state": {"method": "r²SCAN+rVV10", "program": "dft", "energy_above_hull_meV_per_atom": 0, "magnetic_order": "antiferromagnetic"}, "notes_on_the_results": {"notes": ["Every transition is moved up by 1.37 eV, which makes the least direct gap 2.94 eV, as in HSE06. The band gap in HSE06 is 2.90 eV, and without phonons nothing is absorbed between the two.", "The transition across r²SCAN+rVV10's least direct gap, at Γ, is forbidden or nearly so: its Kane energy 2|p|²/m is under 0.01 eV. The first transition at that point whose mean Kane energy is 1 eV or more lies 0.60 eV higher.", "The polarisations' onsets lie close together: their spread, from where one reaches 1 per μm to where all do, is 0.01 eV.", "Up to 10 eV, the mean ε₂, smoothed, has 5 peaks, of which the lowest in energy and the most prominent are 0.94 at 3.7 eV, 2.5 at 4.5 eV, 5.2 at 6.7 eV and 4.3 at 8.2 eV.", "Sunlight (AM1.5G) offers 2.4 mA/cm² above the band gap of 2.90 eV, of which a film 500 nm thick on a mirror, with no reflection at its front, absorbs 1.9. With only the radiative loss of a perfect absorber with that gap, a film's efficiency would be 4.6%."]}, "run_times": {"this_property": ["HSE06 single point with band energies (22 atoms, 3×3×3 k-mesh, bands at 4 k-points, spin-polarised): 3.2 min on 16 vCPUs (AMD EPYC).", "r²SCAN+rVV10 single point with independent-particle optics, 2 runs (22 atoms, 80 k-points, spin-polarised): 72 s (1 k-point for the optics, 50 empty bands) and 17 min (120 empty bands) on 16 vCPUs (AMD EPYC).", "Together these used 5.7 vCPU-hours."]}}